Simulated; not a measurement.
{"formula": "CoNpF6", "space_group": "R-3m", "property": "orbital make-up of the electronic states", "method": {"name": "r²SCAN+U (U = 2.3 eV on Co and 1 eV on Np), with Löwdin's projections of the states", "program": "dft", "known_error": "We haven't tested it with a U on an f shell, and without a U another choice of orbitals often changes a share by 10 to 60% of itself, and typically moves a centre by 0.1 eV, or by 0.3 for an early metal's d and 0.7 for a metal's p."}, "notes": ["The DFT code projects the states on free atoms' orbitals, made orthogonal by Löwdin's method, and our own script averages over energy, so counts and shares are approximate.", "A shell's centre is the mean energy of the middle 80% of its filled states, over all its element's atoms, and its marks are the means around their 10% and 90% points. Its count includes its share of the bonds, so a formally empty shell has one too.", "What a shell has below the lowest energy that is counted, as in the 2s bands of N, O and F, is left out, so its count can be short.", "Energies are from the valence-band top, and states are counted down to −12 eV. A shell may have gaps between its marks, so its centre is a mean and needn't be a level. Weight in a distant band can pull a mark far out, and the centre too.", "The U lowers the filled states of the shell that it acts on and raises the empty ones, so these figures depend on its size.", "In reality the 5f states of Np are much changed by spin–orbit coupling and by correlation, which are left out, so their figures are only a rough guide.", "The shares of the highest filled and the lowest empty state are means over any states that are degenerate with them. Those within 0.3 eV can differ, since a flatter band nearby can outweigh that state.", "The rest of the states lies in shells that aren't named, such as most elements' outer s, or in no orbital, as between the atoms. Most metals' empty p shells aren't projected on, so their neighbours' counts and shares take in part of that weight.", "The d shell of Np is wide enough to take in part of the neighbours' states, so its weight in the filled states can be too high.", "The remaining notes are on the crystal's structure and ground state.", "The ground state's moments on neptunium are the spins alone, without the orbital moments that spin–orbit coupling brings. The real moments on neptunium, and their order, may be quite different, or they may vanish.", "In our tests on five chlorides and bromides, the gap in r²SCAN with a U was up to 1.5 eV too narrow. We have tested no fluoride, whose gap may be several eV too narrow.", "r²SCAN+U can choose the wrong magnetic order, or give one to a crystal that really has none."], "caution": "The crystal's structure or ground state is in some doubt; see the notes after the results.", "values": {"filled_shells": {"Co 3d": {"electrons_per_atom": 7.1, "centre_eV": -2.03, "lower_mark_eV": -5.2, "upper_mark_eV": 0.0}, "Np 6d": {"electrons_per_atom": 1.1, "centre_eV": -4.4, "lower_mark_eV": -5.8, "upper_mark_eV": -3.2}, "Np 5f": {"electrons_per_atom": 3.6, "centre_eV": -0.81, "lower_mark_eV": -4.0, "upper_mark_eV": -0.1}, "F 2p": {"electrons_per_atom": 5.5, "centre_eV": -3.83, "lower_mark_eV": -5.4, "upper_mark_eV": -2.6}}, "shares_within_0.3_eV_of_the_valence_band_top_percent": {"Np 5f": 52, "Co 3d": 36, "F 2p": 12, "the rest": 1}, "shares_within_0.3_eV_of_the_conduction_band_bottom_percent": {"Np 5f": 91, "F 2p": 7, "the rest": 2}, "shares_of_the_highest_filled_state_percent": {"Co 3d": 87, "F 2p": 12}, "shares_of_the_lowest_empty_state_percent": {"Np 5f": 91, "F 2p": 5, "the rest": 4}, "other_spins_edge_below_the_valence_band_top_eV": 0.11, "other_spins_edge_above_the_conduction_band_bottom_eV": 0.37, "top_and_bottom_have_opposite_spins": true}, "structure": {"cell": {"a": 5.972, "c": 14.405}, "sites": [["Co", "3a", 0, 0, 0], ["Np", "3b", 0, 0, 0.5], ["F", "18h", 0.1617, 0.8383, 0.0797]], "relaxed_in": "r²SCAN+U (U = 2.3 eV on Co and 1 eV on Np)", "starting_structure": "a calculated one from the Alexandria database"}, "ground_state": {"method": "r²SCAN+U", "program": "dft", "energy_above_hull_meV_per_atom": 53, "magnetic_order": "ferromagnetic"}, "notes_on_the_results": {"notes": ["The remaining notes are on the crystal's structure and ground state.", "The crystal's relaxation began in space group Fm-3m with 8 atoms in the primitive cell, and didn't keep that symmetry.", "The electrons with a U may settle in several states, and this is the lowest that a search found in this cell. An order of f orbitals can distort a crystal far more here than it really does."]}, "run_times": {"this_property": ["r²SCAN+U single point with density of states (8 atoms, 5×5×5 k-mesh, 12×12×12 k-mesh for the density of states, spin-polarised): 12 s on 16 vCPUs (AMD EPYC)."]}}